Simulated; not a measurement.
{"formula": "Tl5U2Br12", "space_group": "C2/m", "property": "Bader charges", "method": {"name": "r²SCAN+U (U = 1 eV on uranium), with Bader's analysis of the density", "program": "our DFT code", "known_error": "In our tests on over 100 crystals, our DFT code's and VASP's mean charges of an element differed by 0.01 e in the median, and by about 0.3 e at most, in perchlorates, where our DFT code's match a calculation with all the electrons."}, "notes": ["A Bader charge is not an oxidation state: in a salt it's usually smaller, and in an alloy it also counts how the atoms share the space.", "Our own script averages the atoms' charges, and gives any maximum of the density on a bond between two like atoms of a non-metal or metalloid to those atoms.", "Electrons between the atoms, as in an electride, count as an atom's unless the density has a maximum there.", "The values leave out spin–orbit coupling.", "The remaining notes are on the crystal's structure and ground state.", "The ground state's moments on uranium are the spins alone, without the orbital moments that spin–orbit coupling brings. The real moments on uranium, and their order, may be quite different, or they may vanish.", "r²SCAN+U can choose the wrong magnetic order, or give one to a crystal that really has none."], "caution": "The crystal's structure or ground state is in some doubt; see the notes after the results.", "structure": {"cell": {"a": 18.225, "b": 8.595, "c": 10.523, "beta": 110.46}, "sites": [["Tl", "2a", 0, 0, 0], ["Tl", "4i", 0.2791, 0, 0.1202], ["Tl", "4i", 0.3205, 0, 0.7262], ["U", "4h", 0, 0.2527, 0.5], ["Br", "4i", 0.0148, 0, 0.6912], ["Br", "4i", 0.4892, 0, 0.3035], ["Br", "8j", 0.1416, 0.2563, 0.0455], ["Br", "8j", 0.1606, 0.2593, 0.5692]], "relaxed_in": "r²SCAN+U (U = 1 eV on uranium)", "starting_structure": "a calculated one from the Alexandria database"}, "values": {"mean_charges_e": {"Tl": 0.7, "U": 2.15, "Br": -0.65}, "mean_basin_volumes_Å3": {"Tl": 34.7, "U": 21.5, "Br": 41.4}}, "ground_state": {"method": "r²SCAN+U", "program": "our DFT code", "energy_above_hull_meV_per_atom": 98, "magnetic_order": "ferromagnetic", "kind_of_order_is_decided_in_this_method": false}, "notes_on_the_results": {"notes": ["The basins leave out 8% of the cell, where the density is under 0.001 electrons per bohr³.", "The remaining notes are on the crystal's structure and ground state.", "The magnetic order is undecided, since the lowest states are too close to rank with confidence.", "An order of the f orbitals shifts atoms by up to 0.02 Å, which is averaged out in the structure that is given.", "The crystal comes out as a metal with its U, which suits insulators: a U favours moments, and an order of charges or orbitals that would open a gap can be missed."]}, "run_times": {"this_property": ["Our DFT code, r²SCAN+U single point with Bader charges (19 atoms, 120 k-points, spin-polarised): 4.5 min on 16 vCPUs (Intel Xeon)."]}}